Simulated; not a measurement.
{"formula": "CoRh4CuGa2", "space_group": "P4/mmm", "property": "magnetic moments under pressure", "method": {"name": "r²SCAN, from cells of slightly less and more volume with the shape and atoms relaxed, at 0 K", "program": "dft", "known_error": "In our tests of r²SCAN on three strongly magnetic metals, the net moment's fall with pressure was within 12% of the measured one in two of them, but three times too small in YFe₂, and in 29 crystals whose d ln m/d ln V was 1 or more, another meta-GGA found no magnetic order in half, and typically differed by a factor of two in the rest."}, "notes": ["The remaining notes are on the crystal's structure and ground state.", "r²SCAN puts the magnetic metals Cr, Fe and Co too low in energy beside many of their compounds, so one that has been made can seem unstable, most of all where that element is among its competing phases.", "r²SCAN can give a metal moments that are too large, or that the real one lacks, and can choose the wrong order."], "caution": "Some of these results are doubtful; see the notes after them.", "values": {"log_moment_slope_with_log_volume": 0.62, "hydrostatic_bulk_modulus_GPa": 217}, "structure": {"cell": {"a": 4.217, "c": 5.903}, "sites": [["Co", "1a", 0, 0, 0], ["Rh", "4i", 0, 0.5, 0.2489], ["Cu", "1d", 0.5, 0.5, 0.5], ["Ga", "1b", 0, 0, 0.5], ["Ga", "1c", 0.5, 0.5, 0]], "relaxed_in": "r²SCAN", "starting_structure": "a calculated one from the Open Quantum Materials Database"}, "ground_state": {"method": "r²SCAN", "program": "dft", "energy_above_hull_meV_per_atom": 27, "magnetic_order": "ferromagnetic"}, "notes_on_the_results": {"notes": ["With 2% less and more volume (steps of 0.02 in ln V), and the shape and atoms relaxed, in the same magnetic order, the pressure changes by +4.55 and −4.12 GPa, which is a bulk modulus of 217 GPa. Each 1% of volume changes a by 0.34% and c by 0.33%.", "The integral of the spin density's size, which is 0.52 μB per atom, changes by −1.23% when squeezed and by +1.26% when stretched, so d ln m/d ln V is 0.62. The net moment changes by −0.029 and +0.030 μB per formula unit.", "Its elastic constants didn't settle whether the structure is mechanically stable, and these results are for it with its symmetry kept."]}, "run_times": {"this_property": ["r²SCAN relaxation in a fixed cell, 7 runs (8 atoms, 810 k-points, spin-polarised): from 13 s to 22 s (both of those: 1 step) on 16 vCPUs (AMD EPYC), summing to 2.0 min."]}}